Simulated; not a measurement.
{"formula": "NiRhPt2", "space_group": "I4/mmm", "property": "optical response and colour of a metal", "method": {"name": "r²SCAN", "program": "dft", "known_error": "In our tests on 21 metals, its reflectance near 633 nm missed the measured one by 4 percentage points in the median, but by 19 to 28 in copper, TiN and AuAl₂, and in an earlier test by 38 in VN."}, "notes": ["The spectrum is that of independent particles, without local fields or spin–orbit coupling. The free electrons' damping isn't calculated, but taken as 0.1 eV. The transitions between bands are smeared by 0.1 eV, and their lifetimes, which would smooth peaks and dips, are left out.", "A reflectance is a flat surface's at normal incidence, and the colour is that of its mirror reflection in daylight. They and ε are means over polarisations. The film is free-standing and has that mean ε, and the sunlight is AM1.5G. The sphere is far smaller than the wavelength, and a value for a range is a mean over photon energy.", "These are the figures of the magnetic order that is given, and can change much with that order. The plasma energy and colour can be far off if the moments are false.", "The lowest plasmon is taken as the first energy at which ε₁ rises through zero with an ε₂ under 2, or under 5 if that zero is sharp.", "The remaining notes are on the crystal's structure and ground state.", "The magnetic orders were compared without spin–orbit coupling, which is strong on Rh, and can change which is lowest.", "r²SCAN can give a metal moments that are too large, or that the real one lacks, and can choose the wrong order."], "values": {"unscreened_plasma_energy_of_free_electrons_eV": 5.6, "least_unscreened_plasma_energy_over_polarisations_eV": 4.59, "polarisation_of_plasmon_and_onset": "across c", "lowest_plasmon_eV": null, "interband_onset_eV": null, "reflectance_percent": {"450 nm": 68, "550 nm": 75, "633 nm": 74, "650 nm": 74}, "permittivity_at_633_nm": {"ε1": -21, "ε2": 33}, "interband_ε2": {"0.5 eV": 122, "0.75 eV": 91, "1 eV": 72, "1.25 eV": 58, "1.5 eV": 45, "2 eV": 31, "3 eV": 14, "5 eV": 4.9}, "plasmonic_quality_−ε1/ε2_at_633_nm": 0.64, "colour_CIELAB": {"L*": 89, "a*": -2, "b*": 5, "C*": 5}, "sunlight_absorbed_by_an_opaque_piece_percent": 25, "daylight_through_a_10_nm_film_percent": 14, "width_of_hyperbolic_range_eV": 0.0, "absorption_of_a_small_sphere_in_water_um2_per_um3": {"400 to 700 nm": 10, "700 to 1350 nm": 2.3}, "mean_interband_ε2_from_800_to_2500_nm": 74}, "structure": {"cell": {"a": 3.813, "c": 7.669}, "sites": [["Ni", "2a", 0, 0, 0], ["Rh", "2b", 0, 0, 0.5], ["Pt", "4d", 0, 0.5, 0.25]], "relaxed_in": "r²SCAN", "starting_structure": "a calculated one from the Alexandria database"}, "ground_state": {"method": "r²SCAN", "program": "dft", "energy_above_hull_meV_per_atom": 24, "magnetic_order": "ferromagnetic"}, "notes_on_the_results": {"notes": ["The free electrons' plasma energy is 5.60 eV (6.0 across c and 4.6 along c). The plasmon is given for light polarised across c, where the crystal conducts best. That polarisation's ε₁ first rises through zero at 8.16 eV, but with an ε₂ of 3.0 that is too damped to count as a plasmon. With such a loss a zero counts only if its width is under a fifth of its energy, and this one's width is 5.35 eV. That polarisation has no plasmon up to 24 eV.", "For light polarised across c, the ε₂ of the transitions between bands is already over 1 at 0.3 eV, the lowest energy that is looked at, so no onset is given.", "The absorption of a small sphere of it in water has no strong, clear peak between 0.5 and 5 eV, but rises to 108 μm² per μm³ by 5 eV. The sphere's plasmon needs ε₁ near −3.5 and a small ε₂.", "From 7.02 eV to 8 eV, the highest that is looked at, ε₁ is negative for one polarisation and positive for another. But to count as hyperbolic it has to be larger in size than ε₂ in both, and no such range is 0.05 eV wide. Within that stretch it comes nearest at 7.41 eV, where ε is −0.31 + 3.8i across c and 0.29 + 3.7i along c."]}, "run_times": {"this_property": ["r²SCAN single point with independent-particle optics (4 atoms, 3,888 k-points, 972-point k-mesh for the optics, 77 bands, k·p interpolation between the k-points, spin-polarised): 70 s on 4 vCPUs (AMD EPYC)."]}}